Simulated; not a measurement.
{"formula": "Y4Ni2SnGe4", "space_group": "C2/m", "property": "orbital make-up of the electronic states", "method": {"name": "r²SCAN, with Löwdin's projections of the states", "program": "our DFT code", "known_error": "In our tests on 61 crystals, our DFT code and VASP agreed within 0.05 eV on a centre and 1 point on a share nine times in ten, but another choice of orbitals often changes a share by 10 to 60% of itself, and typically moves a centre by 0.1 eV, or by 0.3 for an early metal's d and 0.7 for a metal's p."}, "notes": ["Our DFT code projects the states on free atoms' orbitals, made orthogonal by Löwdin's method, and our own script averages over energy, so counts and shares are approximate.", "A shell's centre is the mean energy of the middle 80% of its filled states, over all its element's atoms, and its marks are the means around their 10% and 90% points. Its count includes its share of the bonds, so a formally empty shell has one too.", "Energies are from the Fermi level, and states are counted down to −12 eV, or −17 for Y 4d, Sn 5s, Sn 5p, Ge 4s and Ge 4p. A shell may have gaps between its marks, so its centre is a mean and needn't be a level. Weight in a distant band can pull a mark far out, and the centre too.", "Densities of states are of both spins, and are converged to about 5%, except beside narrow peaks and in dips. Those at the Fermi level are averaged over about 0.1 eV, so beside a steep edge they take in its tail.", "The rest of the states lies in shells that aren't named, such as most elements' outer s, or in no orbital, as between the atoms. Most metals' empty p shells aren't projected on, so their neighbours' counts and shares take in part of that weight.", "The d shell of Y is wide enough to take in part of the neighbours' states, so its weight in the filled states and at the Fermi level can be too high.", "These states are calculated without spin–orbit coupling, which would split Sn 5p."], "structure": {"cell": {"a": 15.47, "b": 4.246, "c": 7.054, "beta": 108.85}, "sites": [["Y", "4i", 0.3457, 0, 0.0611], ["Y", "4i", 0.4092, 0, 0.6138], ["Ni", "4i", 0.2167, 0, 0.6422], ["Sn", "2a", 0, 0, 0], ["Ge", "4i", 0.0665, 0, 0.658], ["Ge", "4i", 0.2083, 0, 0.2781]], "relaxed_in": "r²SCAN", "starting_structure": "a calculated one, made by putting other elements into a structure from the Materials Project or the Crystallography Open Database and relaxing it with the learned potential PET-OMat"}, "values": {"filled_shells": {"Y 4d": {"electrons_per_atom": 2.2, "centre_eV": -2.64, "lower_mark_eV": -7.8, "upper_mark_eV": -0.5}, "Ni 3d": {"electrons_per_atom": 8.9, "centre_eV": -2.05, "lower_mark_eV": -3.3, "upper_mark_eV": -0.9}, "Sn 5s": {"electrons_per_atom": 1.4, "centre_eV": -7.66, "lower_mark_eV": -10.1, "upper_mark_eV": -3.0}, "Sn 5p": {"electrons_per_atom": 2.7, "centre_eV": -3.01, "lower_mark_eV": -6.8, "upper_mark_eV": -1.0}, "Ge 4s": {"electrons_per_atom": 1.4, "centre_eV": -9.07, "lower_mark_eV": -10.8, "upper_mark_eV": -5.1}, "Ge 4p": {"electrons_per_atom": 3.1, "centre_eV": -3.09, "lower_mark_eV": -5.7, "upper_mark_eV": -1.0}}, "states_at_the_fermi_level_per_eV_per_atom": 0.41, "mean_states_per_eV_per_atom_in_ranges_from_the_fermi_level": {"−1.5 to 0 eV": 0.61, "−0.3 to 0 eV": 0.37, "0 to 0.3 eV": 0.41, "0 to 1.5 eV": 0.5}, "shares_at_the_fermi_level_percent": {"Y 4d": 40, "Ge 4p": 23, "Ni 3d": 22, "Sn 5s": 4, "Sn 5p": 4, "Ge 4s": 2, "the rest": 5}, "states_at_the_fermi_level_per_eV_per_atom_of_its_element": {"Y 4d": 0.45, "Ni 3d": 0.51, "Sn 5s": 0.2, "Sn 5p": 0.17, "Ge 4s": 0.025, "Ge 4p": 0.26}}, "ground_state": {"method": "r²SCAN", "program": "our DFT code", "energy_above_hull_meV_per_atom": 0, "magnetic_order": "none"}, "repeats": [{"of": "the analysis of the shells", "report": ["Our own script projected VASP's r²SCAN states of our DFT code's structure on free atoms' orbitals, made orthogonal by Löwdin's method, so counts and shares are approximate.", "Filled states per atom, of the shells that this analysis covers, with their centre, and in brackets their mean energies around the 10% and the 90% mark: Y 4d, 2.1 electrons at −2.67 eV (−7.93 to −0.47); Ni 3d, 8.9 electrons at −2.04 eV (−3.26 to −0.86); Sn 5s, 1.3 electrons at −7.60 eV (−10.03 to −2.78); Sn 5p, 2.6 electrons at −2.98 eV (−6.79 to −1.03); Ge 4s, 1.3 electrons at −9.04 eV (−10.76 to −5.01); Ge 4p, 3.0 electrons at −3.08 eV (−5.73 to −0.95).", "Energies are from the Fermi level, and states are counted down to −12 eV, or −17 for Y 4d, Sn 5s, Sn 5p, Ge 4s and Ge 4p. A shell may have gaps between its marks, and a little weight in a distant band can pull either one far out. The d shell of Y is wide enough to take in part of its neighbours' states, so its count can be too high."]}, {"of": "the analysis of the Fermi level", "report": ["Our own script projected VASP's r²SCAN states of our DFT code's structure on free atoms' orbitals, made orthogonal by Löwdin's method, so counts and shares are approximate.", "States at the Fermi level, per eV and per atom of each element: Y 4d 0.435, Ni 3d 0.498, Sn 5s 0.201, Sn 5p 0.163, Ge 4s 0.025 and Ge 4p 0.247. So the states there are 39% Y 4d, 22% Ni 3d, 5% Sn 5s, 4% Sn 5p, 2% Ge 4s, 22% Ge 4p and 5% in other orbitals. The d shell of Y is wide enough to take in part of its neighbours' states, so its share can be too high.", "All the states, of both spins, per eV and atom: 0.403 at the Fermi level. Below it they average 0.368 over 0.3 eV and 0.616 over 1.5 eV, and above it 0.410 and 0.496.", "Within 1.5 eV of the Fermi level, and averaged over about 0.1 eV, that density is highest (1.06) at the lower end of that range. It is lowest (0.33) at −0.20 eV."]}], "notes_on_the_results": {"notes": ["Within 1.5 eV of the Fermi level the density of states, per eV and atom and averaged over about 0.1 eV, is highest (1.06) at the lower end of that range. Within 1.5 eV of the Fermi level it is lowest (0.33) at −0.20 eV."]}, "run_times": {"this_property": ["Our DFT code, r²SCAN single point with density of states (11 atoms, 486 k-points, 2,560-point k-mesh for the density of states): 75 s on 16 vCPUs (AMD EPYC)."]}}